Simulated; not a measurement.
{"fragment": "BH2", "formula": "BH2", "covered_by": "Cl*, 6 in the cell, or 5.9 a nm²", "face": "Ru(0001)", "about": "Part of a network of reactions for the thermal atomic layer deposition of Ru on itself. The slab was cut from the crystal at rev-vdW-DF2's lattice (a = 2.711, c = 4.276 Å), and is 6.4 Å thick, with its lowest 50% of atoms held. In rev-vdW-DF2's tests of this slab with Cl, CO and an adatom, a finer k-mesh than the energies' moved an energy of adsorption by up to 0.01 eV (0.5%), a wider cell (where the site was the same) by 0.01 eV (0.6%), and more held layers by 0.07 eV (3.3%), where the percentages are of those energies' mean size.", "method": "Plane-wave PAW DFT in our DFT code. rev-vdW-DF2 made the structures and vibrations, from starts that learned potentials proposed, and r²SCAN+rVV10, optB88-vdW and RPBE are single points on those structures. optB88-vdW is close kin to rev-vdW-DF2, so their agreement shows little. RPBE has no dispersion, so it binds large fragments too weakly, to the slab and to each other. A star marks what is adsorbed. Energies are electronic, with no zero-point energy unless they say so. PET-MAD ran with D3 dispersion. The slab is Ru64, with its lowest 32 atoms held, in a cell of 1.02 nm² by 22.5 Å, with a dipole correction. Its k-mesh is 2×2 shifted for structures and 3×3 shifted for energies, which are extrapolated from a Gaussian smearing of 0.2 eV. Each energy had a search for lower electronic states. rev-vdW-DF2's also tested for a magnet, and the other methods have spin only where it found one. In a bond or a structure the slab's atoms are marked (s) and the layer's (l), and z is from the slab's highest atom under the layer alone. Atoms count as bonded within 1.22 times the sum of their covalent radii plus 0.1 Å, and hollows of different stacking aren't told apart. Wavenumbers are with the slab held still, so by the reduced mass the stretch of a bond to one of its atoms is too low, by up to about half where that atom is much the lighter. The layer is held still too, so the stretch of a heavy atom's bond to one of its light atoms can be several times too low. The layer's copies are spectators, and whatever the equation names is added to them. Every structure has that same count, which stay whole on the slab but are arranged anew, and its energy is taken against the layer alone, as its own search arranged it, which needn't be the lowest way. What is added can squeeze the spectators into the rest of a small cell, which can cost more than on a wide face at this coverage. Only a metal atom that is added, bare or in a complex, may bond to spectators, and not if one of its ligands is their like. Any other bond to one counts as another species, and so as another step. Whether such a layer would form, or last at a process's temperature, isn't tested here.", "the_layer_alone_in_rev-vdW-DF2": {"copies_by_their_bonds": {"Cl to 3 Ru": 4, "Cl to 2 Ru": 2}}, "known_errors": ["Against 9 binding energies of H, O and small molecules on Ru, Rh and Ir, derived from measurements, the mean absolute error was 0.33 eV (29% of the mean size) in rev-vdW-DF2, 0.49 (43%) in r²SCAN+rVV10, 0.33 (29%) in optB88-vdW and 0.29 (25%) in RPBE. In rev-vdW-DF2, all of them were too strong. RPBE's error is mostly that of NH₃ and two alkanes, which it binds too weakly or not at all. In rev-vdW-DF2, 7 differences between them of over 0.2 eV (0.61 on average) were 25% off, and 100% had the right sign. So rev-vdW-DF2 missed our pass mark (0.2 eV and 25%, with differences under 50% off and 85% right in sign). Trends between faces are barely tested. No measured case had a halogen, a precursor or a large ligand, or was on Mo or a compound.", "That check is of clean faces. Among spectators only two values were checked, water's binding among O on Ru and CO's barrier to burning among O on Rh (with 0.44 of a layer, against the measured 0.5), and the mean absolute error was 0.18 eV (20% of the mean size) in rev-vdW-DF2, 0.33 (37%) in r²SCAN+rVV10, 0.18 (21%) in optB88-vdW and 0.27 (30%) in RPBE. These are too few for a pass.", "A lower arrangement may exist. A fragment that is no step's reactant has seldom had such a start.", "Of 161 random states and tops on covered faces, a search twice as long from another seed found one lower by over 0.1 eV for 29 (18%), by 1.12 eV at most, and only a higher one for 25. It found one for 1 of the 2 that had none.", "In 14 random cases with no spin in the narrower cells, VASP's r²SCAN+rVV10 gave the saddles' heights over their two ends within 0.008 eV of this program's on average (1.0% of their mean size), and 0.04 eV at worst."], "search": "The learned potential PET-MAD relaxed 72 starts, and then 32 changes to the lowest. Some were set aside, as it bonded to a spectator (20 starts). Another learned potential relaxed the lowest again. DFT relaxed 5 of the proposed structures.", "reaction": "BH3(g) → BH2* + 0.5 H2(g)", "its_energy_eV": {"covered": {"rev-vdW-DF2": -2.05, "r²SCAN+rVV10": -2.2, "optB88-vdW": -1.92, "RPBE": -1.53, "range": "0.67 eV, 35% of their mean size (0.28 eV without RPBE)", "signs": "agree"}, "clean": {"rev-vdW-DF2": -2.3, "r²SCAN+rVV10": -2.56, "optB88-vdW": -2.09, "RPBE": -1.78}}, "rise_from_the_clean_face_eV": {"rev-vdW-DF2": 0.25, "r²SCAN+rVV10": 0.36, "optB88-vdW": 0.18, "RPBE": 0.24, "range": "0.18 eV, 70% of their mean size (0.18 eV without RPBE)", "signs": "agree"}, "in_rev-vdW-DF2": {"bonded": "B to 3 Ru; H to 1 Ru", "bonded_on_the_clean_face": "B to 3 Ru; H to 1 Ru (×2)", "bonds_to_the_slab_Å": {"B1–Ru(s)": [2.12, 2.17, 2.22], "H2–Ru(s)": [1.72]}, "own_bonds_Å": {"B1–H2": 1.4, "B1–H3": 1.2}, "bader_charge_e": -0.09, "bader_charges_e": {"B1": 0.75, "H2": -0.3, "H3": -0.54}, "work_function_eV": {"the_layer_alone": 5.26, "with_it": 5.34}, "wavenumbers_cm-1": "298 342 474 515 667 688 1236 1738 2531", "to_the_nearest_spectators_Å": ["B1–Cl(l) 3.14", "H2–Cl(l) 3.26", "B1–Cl(l) 3.27"], "structure_Å": "B1 0.00 0.00 1.51; H2 1.22 -0.66 1.71; H3 -0.34 0.17 2.65; Ru(s) 1.31 -0.70 0.00; Ru(s) -0.03 1.71 0.10; Ru(s) -1.47 -0.71 0.07; Cl(l) 0.59 3.03 2.06; Cl(l) 4.06 0.93 1.93; Cl(l) -2.91 -1.42 1.93"}, "run_times": ["a search for a fragment's layers with the learned potential PET-MAD (77 atoms): 969 s on 16 vCPUs (AMD EPYC).", "anneals by molecular dynamics, and relaxations with a learned potential, and not DFT (70 atoms): 92 s on one shared H100.", "relaxations with a learned potential, and not DFT, 2 runs (70 to 73 atoms): 1 to 2 s each on one shared H100.", "rev-vdW-DF2 relaxation of a slab in our DFT code, 9 runs (70 to 73 atoms): 33 to 151 s each on 16 vCPUs (AMD EPYC, Intel Xeon).", "rev-vdW-DF2 single point on a slab in our DFT code, with a search for lower electronic states, 3 runs (70 to 73 atoms): 41 to 518 s each on 16 vCPUs (AMD EPYC, Intel Xeon).", "a search for a fragment's poses with the learned potential PET-MAD (67 atoms): 75 s on 16 vCPUs (AMD EPYC).", "a search for a fragment's poses among spectators with the learned potential PET-MAD (73 atoms): 166 s on 16 vCPUs (AMD EPYC).", "r²SCAN+rVV10 single point on a slab in our DFT code, with a search for lower electronic states, 2 runs (70 to 73 atoms): 135 to 159 s each on 16 vCPUs (AMD EPYC, Intel Xeon).", "optB88-vdW single point on a slab in our DFT code, with a search for lower electronic states, 2 runs (70 to 73 atoms): 43 to 54 s each on 16 vCPUs (AMD EPYC).", "RPBE single point on a slab in our DFT code, with a search for lower electronic states, 2 runs (70 to 73 atoms): 26 to 72 s each on 16 vCPUs (AMD EPYC, Intel Xeon).", "rev-vdW-DF2 force constants of an adsorbate by finite differences in our DFT code (73 atoms): 248 s on 16 vCPUs (AMD EPYC)."]}